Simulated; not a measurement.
{"formula": "Ba2GaSn3", "space_group": "Cm", "property": "plasma frequency and Fermi velocity", "method": {"name": "r²SCAN", "program": "The DFT code and BoltzTraP2 26.3.1", "known_error": "In our tests on 28 metals, its plasma frequencies missed the measured ones by 13% in the median and were mostly too high, most of all in the magnets Fe and FeSn, at 1.7 and 2.6 times the measured."}, "notes": ["BoltzTraP2 interpolated the bands from 295 irreducible k-points. The sums over the Fermi surface are at 300 K, without spin–orbit coupling. The plasma frequency is Drude's, unscreened. All electrons are taken to have one mean free path λ, which isn't calculated. Correlations that make electrons heavier are left out."], "structure": {"cell": {"a": 13.53, "b": 4.649, "c": 8.065, "beta": 126.5}, "sites": [["Ba", "2a", 0, 0, 0], ["Ba", "2a", 0.4919, 0, 0.4991], ["Ga", "2a", 0.192, 0, 0.8651], ["Sn", "2a", 0.2842, 0, 0.6391], ["Sn", "2a", 0.7014, 0, 0.3718], ["Sn", "2a", 0.776, 0, 0.0972]], "relaxed_in": "r²SCAN", "starting_structure": "a calculated one from the Alexandria database"}, "values": {"plasma_frequency_eV": 2.91, "rms_fermi_velocity_1e5_m_per_s": 5.09, "resistivity_times_mean_free_path_1e-16_ohm_m2": 30.6, "lowest_plasma_frequency_eV": 2.64, "highest_plasma_frequency_eV": 3.05, "resistivity_times_mean_free_path_along_best_axis_1e-16_ohm_m2": 27.8, "resistivity_times_mean_free_path_along_worst_axis_1e-16_ohm_m2": 37.2}, "ground_state": {"method": "r²SCAN", "program": "dft", "energy_above_hull_meV_per_atom": 18, "magnetic_order": "none"}, "notes_on_the_results": {"notes": ["The plasma frequency is 3.05 eV along b, 3.02 at 17° from the normal to the bc plane and 2.64 at 17° from c, with a root mean square of 2.91. On their own k-mesh, these sums have 0.43 states per eV and atom at the Fermi level.", "The resistivity times λ is 27.8 × 10⁻¹⁶ Ω m² at 14° from the normal to the bc plane, 28.4 along b and 37.2 at 14° from c, with a harmonic mean of 30.6."]}, "run_times": {"this_property": ["r²SCAN single point with band energies, 3 runs (6 atoms, 240 k-points): from 13 s (bands at 106 k-points) to 15 s (bands at 320 k-points) on 16 vCPUs (AMD EPYC), summing to 42 s.", "BoltzTraP2, band interpolation and Boltzmann transport, 2 runs (6 atoms, 4 bands): 4 s (106 irreducible k-points) and 4 s (295 irreducible k-points) on 4 vCPUs (AMD EPYC).", "Together these used 12 vCPU-minutes."]}}